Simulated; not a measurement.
{"formula": "SrMnHf2N4", "space_group": "Cmcm", "property": "magnetic ground state among collinear orders", "method": {"name": "r²SCAN", "program": "dft", "known_error": "On metals of V to Ni other than oxides and halides in our tests, it told rightly whether a magnet has a net moment or is an antiferromagnet in 82 of 96, made strong magnets' net moments 14% too large on average, and gave moments to 13 of 22 that have no magnetic order. Its competing phases and elements may have used any of our builds. Put on one zero, their energies agreed within 0.13 meV per atom in nine of ten, but about one magnetic run in fifty ended in another state."}, "notes": ["The moments are spins alone, and a site's is that within a sphere whose radius is about 0.4 of its atom's shortest bond.", "A label such as N3 counts that element's sites, in the structure's order.", "The values with spin–orbit coupling rest on a further run, with no atom moved and the spins started along c. All the others leave it out.", "Plain r²SCAN's moments in the antiferromagnetic metals that we tested were about right where the measured ones are large, but 1 to 2 μB too high where those are about 2 μB or less. Plain r²SCAN also gives moments, small or large, to many metals that have no magnetic order."], "caution": "Some of these results are doubtful; see the notes after them.", "structure": {"cell": {"a": 3.28, "b": 11.161, "c": 11.417}, "sites": [["Sr", "4c", 0, 0.1007, 0.25], ["Mn", "4c", 0, 0.832, 0.25], ["Hf", "8f", 0, 0.3663, 0.0481], ["N", "4a", 0, 0, 0], ["N", "4c", 0, 0.4262, 0.25], ["N", "8f", 0, 0.259, 0.603]], "relaxed_in": "r²SCAN", "starting_structure": "a calculated one from the Alexandria database"}, "values": {"magnetic_order": "antiferromagnetic", "kind_of_order_is_decided_in_this_method": true, "net_moment_μB_per_formula_unit": 0.0, "site_moments_μB": {"Mn": [3.1, -3.1], "N3": [0.04, -0.04]}, "with_spin_orbit": {"sizes_of_spin_moments_μB": {"Mn": 3.1}}, "without_it_on_the_same_k_points": {"sizes_of_spin_moments_μB": {"Mn": 3.1}}, "list_of_orders": [{"order": "the ground state's order (spins opposed in all of the Mn–Mn pairs at 3.29 Å and half at 6.82 Å)", "energy_meV_per_magnetic_atom": -319}, {"order": "spins opposed in all of the Mn–Mn pairs at 3.29 Å and all at 6.82 Å", "energy_meV_per_magnetic_atom": -317}, {"order": "spins opposed in all of the Mn–Mn pairs at 3.29 Å and none at 6.82 Å", "energy_meV_per_magnetic_atom": -315}, {"order": "spins opposed in half of the Mn–Mn pairs at 3.29 Å and none at 6.82 Å", "energy_meV_per_magnetic_atom": -222}, {"order": "parallel spins", "energy_meV_per_magnetic_atom": 0}]}, "ground_state": {"method": "r²SCAN", "program": "dft", "energy_above_hull_meV_per_atom": 24}, "notes_on_the_results": {"notes": ["By their coarse meshes of k-points, the list's energies can be several meV off.", "Spins are opposed in all of the Mn–Mn pairs at 3.28 Å. The spins form alternating (111) layers, 3.0 Å apart.", "This is the lowest state found from 12 collinear starts. The list's distances and energies, per Mn, are from rougher runs with fewer k-points, on the structure relaxed from parallel spins. With the two compared states relaxed and with the full k-points, this state lies 332 meV per Mn below parallel spins. The list leaves out further states, from −219 up.", "The ground state's bands, in r²SCAN, touch or overlap only slightly, and that functional can close a real gap."]}}